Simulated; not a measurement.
{"material": "amorphous Hf₀.₆Ga₀.₄O₁.₅₄N₀.₁₇ on GaN", "family": "amorphous insulators on GaN and silicon carbide", "design": {"channel": "GaN", "host": "Hf", "guest": "Ga", "share": 0.4, "nitrogen": 0.1}, "what": "band alignment of amorphous Hf₀.₆Ga₀.₄O₁.₅₄N₀.₁₇ on GaN(0001)", "method": "The line-up is the mean of 10 stacks in r²SCAN, and the insulator's edges are the median of 6 vibrating cells in dielectric-dependent PBE0. All were quenched with the learned potential PET-MAD. The channel's edges are HSE06's, with spin–orbit coupling. The code is our DFT code, but for the channel's lattice and spin–orbit shift and the permittivity, which are VASP's. The interfaces are abrupt, with no interlayer. A stack has a gap if r²SCAN gives it over 0.3 eV at its one k-point. The others are averaged in, and the barriers are unsound if they are the majority. The optical permittivity is from r²SCAN in VASP.", "check_against_measurements": {"summary": "Barriers for holes were compared with 18 photoemission values from three groups, mostly of simple oxides on GaN. A change of insulator within one group's values was 0.63 eV off, against 1.03 eV for predicting no change, but among the metal oxides alone it was hardly better than predicting no change. Barriers for electrons failed the same check (1.6 eV off, no better than no change), and oxynitrides, the interface's own dipole and the other properties are unchecked.", "properties": {"barrier for holes": {"bar": "missed, with an error in a change of 0.63 eV, where 0.5 was allowed and predicting no change gives 1.03", "least_change_taken_as_resolved": "0.65 eV"}}, "failed": {"barrier for electrons": "an error in a change of 1.63 eV, against a bar of 0.50 and 1.60 for predicting no change"}}, "known_limit": "Against 12 measured cases on GaN and SiC, ten of this method's conduction edges were within about 0.8 eV, as often high as low. MgO's was about 3 eV too low, and that of an oxide of Al and Ti 1.5 eV too high. So a change in the barrier for electrons between insulators was no better than predicting none.", "caveats": ["By our own rule, a cell is partly crystallised if its cations' strongest Bragg peak is over half a perfect crystal's. Glassy ones have 0.15 to 0.4 of it, and some lie between.", "The hybrid's gaps of these glasses can miss those of real films by about 2 eV either way. Silica's is 9.9 eV against a measured 8.9 (Afanas'ev and Stesmans, 2000), and MgO's barriers on GaN are 2.3 eV for holes and 0.1 for electrons, against a measured 1.2 and 2.8 (Supardan and colleagues, 2019)."], "against_photoemission": "This very pair wasn't compared. In the check's HfO₂ on GaN, the barrier for holes is 0.31 eV above the median of 2 series of measurements (whose values span 1.3 eV). Nitrogen moves the valence edge, and this design may miss by another amount.", "percent_of_stacks_with_a_gap": 100.0, "channel_gap_ev": 3.154, "values": {"electron_barrier_ev": 1.394, "hole_barrier_ev": 0.491, "insulator_gap_ev": 5.04, "density_g_cm3": 7.554, "optical_permittivity": 3.991}, "standard_errors_of_sampling": {"electron_barrier_ev": 0.128, "hole_barrier_ev": 0.149, "insulator_gap_ev": 0.137, "density_g_cm3": 0.096, "optical_permittivity": 0.043}, "partly_crystallised_but_counted_with_the_rest": {"stacks": "0 of 10", "cells_of_the_glass": "0 of 6"}, "definitions": "The barrier for holes is the channel's valence edge less the insulator's, and that for electrons is the insulator's conduction edge less the channel's. By our own rule, the glass's valence edge passes over one filled level for every 20 anions, which in oxides usually puts it 0.2 to 0.7 eV under the highest, and with nitrogen can put it further. Its conduction edge passes over up to as many empty levels that are spread over fewer than ten atoms.", "run_times": ["r²SCAN and HSE06 on the channel's crystal in our DFT code (4 atoms): 11 s on 16 vCPUs (Intel Xeon).", "melt, quench and vibrations of the glass with PET-MAD, 6 runs (109 atoms): 2,004 to 2,450 s each on 4 vCPUs (AMD EPYC).", "r²SCAN relaxation of the glass in our DFT code, 6 runs (109 atoms): 331 to 1,352 s each on 16 vCPUs (Intel Xeon).", "levels of the glass in our DFT code, once with HSE06 and twice with dielectric-dependent PBE0, 6 runs (109 atoms): 667 to 1,414 s each on 16 vCPUs (Intel Xeon).", "melt and quench of the insulator on the channel with PET-MAD, 10 runs (285 atoms): 552 to 1,284 s each on 16 vCPUs (AMD EPYC, Intel Xeon).", "r²SCAN relaxation of the stack in our DFT code, 10 runs (375 atoms): 332 to 1,032 s each on 16 vCPUs (AMD EPYC, Intel Xeon)."]}